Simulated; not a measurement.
{"formula": "Na2NiRh2S6", "space_group": "C2/m", "property": "orbital make-up of the electronic states", "method": {"name": "r²SCAN, with Löwdin's projections of the states", "program": "our DFT code", "known_error": "In our tests on 61 crystals, our DFT code and VASP agreed within 0.05 eV on a centre and 1 point on a share nine times in ten, but another choice of orbitals often changes a share by 10 to 60% of itself, and typically moves a centre by 0.1 eV, or by 0.3 for an early metal's d and 0.7 for a metal's p."}, "notes": ["Our DFT code projects the states on free atoms' orbitals, made orthogonal by Löwdin's method, and our own script averages over energy, so counts and shares are approximate.", "A shell's centre is the mean energy of the middle 80% of its filled states, over all its element's atoms, and its marks are the means around their 10% and 90% points. Its count includes its share of the bonds, so a formally empty shell has one too.", "Energies are from the valence-band top, and states are counted down to −12 eV, or −17 for S 3p. A shell may have gaps between its marks, so its centre is a mean and needn't be a level. Weight in a distant band can pull a mark far out, and the centre too.", "The shares of the highest filled and the lowest empty state are means over any states that are degenerate with them. Those within 0.3 eV can differ, since a flatter band nearby can outweigh that state.", "The rest of the states lies in shells that aren't named, such as most elements' outer s, or in no orbital, as between the atoms. Most metals' empty p shells aren't projected on, so their neighbours' counts and shares take in part of that weight."], "structure": {"cell": {"a": 6.077, "b": 10.516, "c": 6.757, "beta": 107.69}, "sites": [["Na", "4g", 0, 0.1676, 0], ["Ni", "2c", 0, 0, 0.5], ["Rh", "4h", 0, 0.3324, 0.5], ["S", "4i", 0.259, 0, 0.3144], ["S", "8j", 0.2242, 0.1617, 0.6847]], "relaxed_in": "r²SCAN", "starting_structure": "a calculated one from the Alexandria database"}, "values": {"filled_shells": {"Ni 3d": {"electrons_per_atom": 8.4, "centre_eV": -2.66, "lower_mark_eV": -4.5, "upper_mark_eV": -1.4}, "Rh 4d": {"electrons_per_atom": 7.8, "centre_eV": -2.35, "lower_mark_eV": -5.0, "upper_mark_eV": -0.3}, "S 3p": {"electrons_per_atom": 4.6, "centre_eV": -3.12, "lower_mark_eV": -5.3, "upper_mark_eV": -0.5}}, "shares_within_0.3_eV_of_the_valence_band_top_percent": {"S 3p": 58, "Rh 4d": 37, "Ni 3d": 3, "the rest": 2}, "shares_within_0.3_eV_of_the_conduction_band_bottom_percent": {"S 3p": 50, "Ni 3d": 33, "Rh 4d": 8, "the rest": 9}, "shares_of_the_highest_filled_state_percent": {"S 3p": 62, "Rh 4d": 36, "the rest": 2}, "shares_of_the_lowest_empty_state_percent": {"S 3p": 39, "Ni 3d": 32, "Rh 4d": 11, "the rest": 17}}, "ground_state": {"method": "r²SCAN", "program": "our DFT code", "energy_above_hull_meV_per_atom": 28, "magnetic_order": "none"}, "notes_on_the_results": {"notes": ["The remaining notes are on the crystal's structure and ground state.", "At its size, the gap in r²SCAN is typically 20 to 40% too narrow, by our tests, and can be under half the real one."]}, "run_times": {"this_property": ["Our DFT code, r²SCAN single point with density of states (11 atoms, 180 k-points, 1,089-point k-mesh for the density of states): 19 s on 16 vCPUs (AMD EPYC)."]}}